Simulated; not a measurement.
{"material": "amorphous SiO₂/largely crystalline HfO₂ with an oxide layer of 50% Ga and 50% In", "family": "dipole layers between amorphous silica and largely crystalline hafnia", "design": {"dopant": "Ga", "codopant": "In", "share": 50}, "added_cations_1e14_per_cm2": {"Ga": 3.63, "In": 3.63}, "method": "Learned potentials made this structure. NEP89 quenched the two films, and PET-MAD relaxed them, and then, with every mass set to 25 u, melted the middle of the stack at 5000 K, held it at 3200 K for 4.5 ps, cooled it to 1400 K in 9 ps and then to 100 K, and relaxed it. r²SCAN at 500 eV (PAW, Γ point, dipole correction) then relaxed it for up to 12 steps, towards 0.12 eV/Å. Atoms tagged 0 stayed where the potentials put them, and those tagged 2 moved as one body. The undoped stacks' and crystalline oxides' values were calculated beforehand in the DFT code, with the same PAW files. A threshold shift is the vacuum step of a blank, which is the same stack with a layer of HfO₂, less this stack's.", "check_against_measurements": "This method missed its check: for six elements, differences between mean shifts were 0.32 V off, where 0.25 was allowed and predicting no change gives 0.44. That supports a large change's direction, and not its size. The other quantities are unchecked. No measured shift was compared for Ga. No measured shift was compared for In.", "limits": "There is no silicon channel, gate metal or fixed charge, and the layer was put at the interface by hand. The potentials have no explicit long-range electrostatics. PET-MAD's energies favour large dipoles more than r²SCAN's do, so it probably exaggerates differences between layers. The slab's free faces can set its gap. The melt's height is fixed by an assumed volume for each oxide, which the added thickness mostly repeats.", "note": "This is one small glass. Its step scatters from glass to glass by 0.6 to 1.2 V, depending on the layer, so only the mean of many is a prediction. A state's shares are as the DFT code divides it among the atoms, and another division would give other shares.", "zero_of_the_shifts": "The blank only adds HfO₂ to HfO₂, which should shift nothing, yet its vacuum step lies 0.26 ± 0.05 V from that of the stack with no layer, for an unknown cause. So the zero of these shifts is unsure by about that much, and those from the blank were mostly more negative than the measured ones. This layer's mean shift is negative from the blank and positive from the stack with no layer, so the calculation doesn't show which way it moves a threshold.", "threshold_shift_of_all_cells_V": {"mean": -0.091, "standard_error": 0.069, "cells": 128, "mean_from_the_stack_with_no_layer": 0.173}, "r2SCAN": {"vacuum_step_hafnia_less_silica_eV": -1.026, "slab_gap_eV": 3.384, "highest_filled_state_shares": {"O": 0.95, "Si": 0.0, "Hf": 0.03, "In": 0.0, "Ga": 0.01}, "lowest_empty_state_shares": {"O": 0.54, "Si": 0.04, "Hf": 0.06, "In": 0.31, "Ga": 0.05}, "threshold_shift_V": -0.362, "largest_force_left_eV_per_angstrom": 0.073, "dopants": {"Ga": {"effective_coordination_number": 4.35, "oxygen_bond_angstrom": 1.876, "share_of_its_oxygens_on_Si": 0.18, "share_of_its_oxygens_on_Hf": 0.82}, "In": {"effective_coordination_number": 4.82, "oxygen_bond_angstrom": 2.147, "share_of_its_oxygens_on_Si": 0.37, "share_of_its_oxygens_on_Hf": 0.68}}, "Si_O_Si_bridges": 43, "oxygens_on_one_Si": 10, "O_O_bonds": 0}, "structure_from_the_learned_potentials": {"cell_angstrom": [10.5, 10.5, 29.0], "elements": "O O O Si O O Si Si O O O O O O Si O O Si Si O O O Si O O Si Si Si Si O O O Si Si O O O O O O O O O Si O Si O O O O O O Si Si Si O Si O Si O Si O O Si O Si Si O O O O O O O Hf O O O Hf O O O Hf O O O O Hf Hf Hf O Hf Hf Hf O Hf Hf O Hf O Hf Hf O O O Hf Hf O O O O O Hf O O O Hf O O O Hf Hf O Hf O Hf Hf O O O O O O O O O Hf O O O O O O O In Ga O Ga O O O Ga In In O Ga O In O O O O O O", "tags": "00101011101100111000011000001111010101111000110011001100011111110000110021212221121112122211212111211121221221111212221222212111111222112222121211111111111111111111", "positions_angstrom": [[1.993, 1.491, 9.01], [4.124, 2.274, 7.613], [2.353, 9.321, 14.08], [9.264, 4.665, 6.088], [0.448, 7.982, 10.383], [5.684, 2.677, 5.581], [4.386, 9.922, 9.643], [3.837, 3.94, 11.394], [8.488, 10.061, 10.78], [8.797, 4.752, 7.643], [6.691, 8.72, 12.778], [0.87, 5.547, 9.516], [2.145, 7.383, 8.073], [10.11, 0.345, 8.765], [6.697, 4.801, 11.508], [9.193, 7.938, 12.394], [3.476, 3.529, 9.869], [0.971, 0.713, 8.002], [4.201, 2.12, 6.007], [4.209, 0.537, 5.645], [8.827, 8.846, 6.098], [4.274, 2.555, 12.192], [8.587, 0.222, 9.268], [0.707, 1.694, 6.719], [6.186, 9.282, 6.077], [2.077, 8.446, 6.84], [9.853, 7.606, 6.408], [4.667, 9.713, 6.466], [5.05, 1.225, 11.767], [4.116, 7.961, 12.847], [7.102, 3.874, 12.802], [6.957, 4.407, 9.869], [0.854, 7.152, 9.037], [0.313, 1.928, 12.27], [7.365, 2.613, 7.712], [5.094, 4.933, 11.447], [4.688, 10.034, 8.054], [2.902, 9.457, 10.06], [9.302, 3.684, 9.622], [4.554, 8.486, 15.538], [2.906, 6.607, 14.651], [10.065, 7.369, 8.034], [2.804, 2.816, 5.434], [7.881, 3.848, 8.63], [4.796, 0.915, 10.197], [8.04, 1.047, 11.401], [1.689, 9.894, 7.445], [1.978, 3.761, 7.711], [0.639, 3.187, 11.271], [7.23, 6.312, 11.828], [3.549, 8.567, 6.165], [7.71, 10.076, 8.101], [3.51, 8.161, 14.41], [10.461, 4.452, 10.407], [2.926, 2.761, 8.58], [8.186, 3.61, 5.415], [1.425, 3.113, 6.326], [5.347, 8.888, 10.527], [7.715, 7.463, 12.851], [5.78, 2.018, 15.538], [5.242, 8.936, 12.149], [9.185, 1.719, 12.283], [6.632, 1.211, 12.158], [10.38, 7.126, 11.707], [9.304, 6.249, 5.672], [7.235, 2.443, 6.09], [7.643, 9.903, 6.491], [7.726, 0.898, 5.799], [7.921, 1.613, 9.862], [2.662, 4.714, 12.099], [0.268, 4.088, 5.755], [0.856, 7.983, 5.856], [8.292, 4.928, 23.532], [9.376, 4.976, 19.959], [1.748, 3.176, 23.156], [9.38, 10.296, 17.872], [8.29, 1.429, 23.528], [0.277, 10.177, 21.771], [9.663, 8.426, 22.058], [8.662, 1.951, 15.335], [6.81, 8.61, 19.323], [0.275, 3.178, 21.769], [8.094, 3.211, 19.317], [6.526, 6.854, 17.526], [6.979, 5.007, 19.358], [3.0, 10.184, 21.573], [3.827, 8.392, 19.796], [1.749, 10.177, 23.158], [1.749, 6.675, 23.152], [7.0, 6.676, 23.16], [0.677, 2.146, 13.865], [0.336, 1.316, 18.328], [4.415, 8.428, 22.055], [8.018, 10.224, 19.456], [3.043, 8.428, 23.524], [7.804, 6.108, 16.055], [5.678, 1.646, 17.496], [1.906, 4.565, 19.445], [6.996, 3.176, 23.157], [9.158, 6.648, 17.712], [0.027, 3.414, 15.451], [7.113, 3.263, 14.818], [0.6, 1.427, 23.584], [9.938, 5.582, 11.509], [3.043, 4.926, 23.523], [9.663, 1.427, 22.057], [0.094, 8.434, 17.918], [5.852, 8.43, 23.585], [5.525, 3.175, 21.767], [1.123, 4.795, 16.684], [9.461, 1.413, 19.924], [1.103, 6.946, 18.941], [3.164, 10.385, 19.424], [3.002, 6.678, 21.569], [6.95, 10.345, 16.988], [5.527, 6.678, 21.77], [4.41, 1.426, 22.057], [0.602, 4.929, 23.582], [1.186, 7.806, 16.45], [8.251, 10.177, 21.574], [6.998, 10.177, 23.157], [9.661, 4.927, 22.057], [8.293, 8.427, 23.53], [0.28, 5.054, 18.533], [0.602, 8.424, 23.583], [3.014, 6.5, 19.492], [7.868, 6.832, 19.404], [4.289, 1.468, 20.029], [8.776, 4.464, 15.513], [9.373, 8.409, 19.82], [6.233, 4.91, 15.717], [8.25, 6.677, 21.574], [0.277, 6.676, 21.763], [5.851, 4.926, 23.582], [4.425, 10.423, 17.862], [4.276, 3.099, 17.942], [4.414, 4.926, 22.053], [5.849, 1.426, 23.583], [2.996, 3.172, 21.57], [3.042, 1.428, 23.533], [4.308, 4.968, 19.935], [8.247, 3.18, 21.573], [1.983, 1.722, 19.264], [5.529, 10.178, 21.764], [5.54, 8.726, 17.365], [2.204, 6.303, 16.372], [0.634, 4.744, 14.171], [8.504, 0.25, 16.071], [6.947, 1.401, 19.295], [4.526, 10.38, 12.542], [0.817, 1.609, 16.382], [1.883, 5.678, 13.346], [0.874, 0.188, 14.75], [5.406, 4.872, 17.833], [7.061, 3.188, 17.577], [3.241, 3.148, 19.573], [1.353, 9.883, 18.551], [2.094, 9.258, 11.896], [0.988, 0.466, 12.077], [1.25, 7.282, 12.573], [9.734, 9.634, 15.348], [3.643, 6.246, 17.555], [7.785, 7.094, 14.414], [9.853, 3.209, 18.051]]}, "structure_after_r2SCAN": {"cell_angstrom": [10.5, 10.5, 29.0], "elements": "O O O Si O O Si Si O O O O O O Si O O Si Si O O O Si O O Si Si Si Si O O O Si Si O O O O O O O O O Si O Si O O O O O O Si Si Si O Si O Si O Si O O Si O Si Si O O O O O O O Hf O O O Hf O O O Hf O O O O Hf Hf Hf O Hf Hf Hf O Hf Hf O Hf O Hf Hf O O O Hf Hf O O O O O Hf O O O Hf O O O Hf Hf O Hf O Hf Hf O O O O O O O O O Hf O O O O O O O In Ga O Ga O O O Ga In In O Ga O In O O O O O O", "tags": "00101011101100111000011000001111010101111000110011001100011111110000110021212221121112122211212111211121221221111212221222212111111222112222121211111111111111111111", "positions_angstrom": [[1.993, 1.491, 9.01], [4.124, 2.274, 7.613], [2.338, 9.47, 13.946], [9.264, 4.665, 6.088], [0.457, 8.026, 10.344], [5.684, 2.677, 5.581], [4.362, 10.006, 9.622], [3.817, 4.046, 11.34], [8.448, 10.146, 10.781], [8.797, 4.752, 7.643], [6.674, 8.879, 12.715], [0.879, 5.562, 9.502], [2.145, 7.383, 8.073], [10.11, 0.345, 8.765], [6.67, 4.916, 11.456], [9.157, 8.053, 12.249], [3.468, 3.578, 9.834], [0.971, 0.713, 8.002], [4.201, 2.12, 6.007], [4.209, 0.537, 5.645], [8.827, 8.846, 6.098], [4.232, 2.672, 12.162], [8.579, 0.252, 9.254], [0.707, 1.694, 6.719], [6.186, 9.282, 6.077], [2.077, 8.446, 6.84], [9.853, 7.606, 6.408], [4.667, 9.713, 6.466], [5.018, 1.352, 11.719], [4.093, 8.08, 12.728], [7.072, 4.036, 12.77], [6.956, 4.46, 9.837], [0.854, 7.152, 9.037], [0.286, 2.017, 12.209], [7.365, 2.613, 7.712], [5.07, 5.039, 11.365], [4.688, 10.034, 8.054], [2.886, 9.519, 10.02], [9.298, 3.71, 9.62], [4.56, 8.696, 15.366], [2.929, 6.756, 14.522], [10.065, 7.369, 8.034], [2.804, 2.816, 5.434], [7.881, 3.848, 8.63], [4.736, 1.018, 10.155], [8.014, 1.155, 11.346], [1.689, 9.894, 7.445], [1.978, 3.761, 7.711], [0.665, 3.255, 11.216], [7.169, 6.453, 11.723], [3.549, 8.567, 6.165], [7.71, 10.076, 8.101], [3.498, 8.319, 14.278], [10.451, 4.5, 10.387], [2.926, 2.761, 8.58], [8.186, 3.61, 5.415], [1.425, 3.113, 6.326], [5.358, 9.007, 10.478], [7.68, 7.611, 12.719], [5.684, 2.2, 15.421], [5.224, 9.071, 12.087], [9.158, 1.845, 12.212], [6.604, 1.375, 12.071], [10.346, 7.187, 11.66], [9.304, 6.249, 5.672], [7.235, 2.443, 6.09], [7.643, 9.903, 6.491], [7.726, 0.898, 5.799], [7.929, 1.673, 9.794], [2.639, 4.856, 11.996], [0.268, 4.088, 5.755], [0.856, 7.983, 5.856], [8.25, 5.276, 23.278], [9.332, 5.301, 19.704], [1.706, 3.524, 22.902], [9.333, 10.667, 17.726], [8.248, 1.777, 23.274], [0.235, 10.525, 21.517], [9.621, 8.774, 21.804], [8.64, 2.128, 15.183], [6.737, 8.905, 19.186], [0.233, 3.526, 21.515], [8.076, 3.503, 19.044], [6.522, 7.184, 17.353], [6.967, 5.286, 19.041], [2.958, 10.532, 21.319], [3.791, 8.736, 19.55], [1.707, 10.525, 22.905], [1.707, 7.023, 22.898], [6.958, 7.024, 22.906], [0.658, 2.264, 13.785], [0.302, 1.636, 18.166], [4.373, 8.776, 21.801], [7.924, 10.529, 19.227], [3.001, 8.777, 23.271], [7.777, 6.327, 15.911], [5.574, 1.924, 17.398], [1.849, 4.928, 19.232], [6.954, 3.524, 22.903], [9.151, 6.962, 17.469], [-0.02, 3.608, 15.335], [7.05, 3.447, 14.813], [0.558, 1.776, 23.331], [9.896, 5.65, 11.452], [3.001, 5.274, 23.269], [9.621, 1.775, 21.803], [0.024, 8.8, 17.572], [5.81, 8.778, 23.331], [5.483, 3.524, 21.513], [1.123, 5.074, 16.484], [9.399, 1.783, 19.698], [1.06, 7.295, 18.647], [3.093, 10.714, 19.188], [2.96, 7.026, 21.315], [6.927, 10.585, 16.931], [5.485, 7.026, 21.516], [4.368, 1.774, 21.803], [0.56, 5.277, 23.328], [1.252, 8.141, 16.212], [8.209, 10.525, 21.32], [6.956, 10.525, 22.903], [9.619, 5.275, 21.804], [8.251, 8.775, 23.276], [0.234, 5.412, 18.288], [0.56, 8.772, 23.329], [2.931, 6.861, 19.265], [7.842, 7.158, 19.176], [4.272, 1.794, 19.738], [8.743, 4.681, 15.401], [9.323, 8.735, 19.54], [6.172, 5.168, 15.6], [8.208, 7.025, 21.32], [0.235, 7.024, 21.509], [5.809, 5.275, 23.328], [4.329, 10.71, 17.61], [4.225, 3.447, 17.723], [4.372, 5.274, 21.799], [5.807, 1.774, 23.329], [2.954, 3.52, 21.316], [3.0, 1.776, 23.279], [4.257, 5.319, 19.688], [8.205, 3.528, 21.319], [1.938, 2.06, 19.101], [5.487, 10.526, 21.51], [5.454, 8.989, 17.216], [2.179, 6.584, 16.219], [0.57, 4.872, 14.001], [8.471, 0.487, 15.977], [6.885, 1.734, 19.134], [4.534, 10.509, 12.507], [0.831, 1.83, 16.238], [1.882, 5.79, 13.273], [0.911, 0.334, 14.692], [5.326, 5.227, 17.633], [7.087, 3.362, 17.281], [3.182, 3.505, 19.348], [1.3, 10.213, 18.308], [2.008, 9.327, 11.806], [0.932, 0.547, 12.018], [1.185, 7.379, 12.553], [9.778, 9.792, 15.438], [3.64, 6.614, 17.364], [7.816, 7.28, 14.279], [9.859, 3.525, 17.784]]}, "run_times": ["melt and quench of 2 cells with the learned potential PET-MAD, 64 runs (164 atoms): 2,065 to 4,685 s each on 4 vCPUs (AMD EPYC, Intel Xeon).", "r²SCAN relaxation, 128 runs (164 atoms): 97 to 764 s each on 16 vCPUs (AMD EPYC, Intel Xeon).", "HSE06 single point, 4 runs (164 atoms): 404 to 773 s each on 16 vCPUs (AMD EPYC, Intel Xeon)."]}